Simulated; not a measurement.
{"formula": "SrYCuS3", "space_group": "P2_1/m", "property": "refractive index and optical absorption", "method": {"name": "r²SCAN by independent particles, moved to HSE06's gap, without excitons, local fields, phonons or spin–orbit coupling", "program": "dft", "known_error": "In our tests on 54 crystals with direct gaps over 1.2 eV, it missed the refractive index measured below the gap by 3% on average, while Abbe numbers were about a quarter too high, and absorption near the edge was often only half the measured."}, "notes": ["The onsets share the error of HSE06's gap. In our tests on 80 compounds of Cu or Ag, HSE06 missed the measured gap by 0.35 eV on average, and was usually too narrow.", "The remaining notes are on the crystal's structure and ground state.", "r²SCAN puts Cu's and Ag's filled d levels too high, so such a compound's gap is typically 0.6 to 1.1 eV too narrow, and can close."], "caution": "Some of these results are doubtful; see the notes after them.", "structure": {"cell": {"a": 8.273, "b": 3.923, "c": 8.63, "beta": 103.63}, "sites": [["Sr", "2e", 0.187, 0.25, 0.2363], ["Y", "2e", 0.6718, 0.25, 0.1689], ["Cu", "2e", 0.0833, 0.25, 0.587], ["S", "2e", 0.1065, 0.25, 0.8618], ["S", "2e", 0.5624, 0.25, 0.8371], ["S", "2e", 0.7879, 0.25, 0.4881]], "relaxed_in": "r²SCAN", "starting_structure": "a calculated one from the Open Quantum Materials Database"}, "values": {"refractive_index_at_long_wavelengths": 2.36, "electronic_permittivity": 5.56, "refractive_index_at_589_nm": 2.51, "refractive_index_at_589_nm_by_polarisation": {"at 36° from a": 2.42, "along b": 2.52, "at 50° from c": 2.58}, "birefringence_at_long_wavelengths": 0.097, "birefringence_at_589_nm": 0.156, "abbe_number": null, "onset_of_direct_absorption_at_1_per_μm_eV": 2.58, "onset_above_band_gap_eV": 0.88, "onset_of_direct_absorption_at_10_per_μm_eV": 3.57, "direct_absorption_at_589_nm_per_μm": 0.27, "efficiency_of_an_ideal_solar_cell_0.5_μm_thick_by_direct_absorption_percent": 8.8}, "ground_state": {"method": "r²SCAN", "program": "dft", "energy_above_hull_meV_per_atom": 22, "magnetic_order": "none"}, "notes_on_the_results": {"notes": ["Every transition is moved up by 0.73 eV, which makes the least direct gap 1.70 eV, as in HSE06. That is also its band gap.", "The transition across r²SCAN's least direct gap, at Γ, is forbidden or nearly so: its Kane energy 2|p|²/m is under 0.01 eV. The first transition at that point whose mean Kane energy is 1 eV or more lies 1.58 eV higher.", "Direct absorption that is under 1 per μm, but can still matter in a thick piece, begins at the least direct gap of 1.70 eV.", "Some polarisation reaches 1 per μm at 2.51 eV, and at 2.94 eV all of them do, a spread of 0.43 eV. The first polarisation lies at 25° from c and the last along b, 90° apart.", "Up to 9 eV, the mean ε₂, smoothed by 0.1 eV, has peaks of 4.5 at 3.8 eV, 5.8 at 5.3 eV and 8.0 at 8.0 eV.", "Light of 589 nm lies above the direct gap, so the index there is the real part of a complex one, which we haven't tested and which can change fast with the wavelength. The mean index rises by 0.1351 from 656 to 486 nm, for an Abbe number of 11.2, which doesn't count, since the crystal absorbs at or near those wavelengths.", "Sunlight (AM1.5G) offers 22.4 mA/cm² above the band gap of 1.70 eV, of which a film 500 nm thick on a mirror, with no reflection at its front, absorbs 7.0. With only the radiative loss of a perfect absorber with that gap, a film's efficiency would be 8.8%.", "The remaining notes are on the crystal's structure and ground state.", "The crystal lies 22 meV per atom above another structure of this formula, one built by analogy with a form of SrGdCuS₃, in space group Pnma."]}, "run_times": {"this_property": ["HSE06 single point with band energies (12 atoms, 70 k-points, bands at 2 k-points): 29 s on 16 vCPUs (AMD EPYC).", "r²SCAN single point with independent-particle optics (12 atoms, 120 k-points, 60-point k-mesh for the optics, 130 bands, k·p interpolation between the k-points): 80 s on 4 vCPUs (AMD EPYC).", "r²SCAN single point with independent-particle optics (12 atoms, 120 k-points, 1 k-point for the optics, 38 empty bands): 33 s on 4 vCPUs (AMD EPYC).", "Together these used 15 vCPU-minutes."]}}